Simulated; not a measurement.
{"formula": "K2CrBr4", "space_group": "P4/mmm", "property": "band gap", "method": {"name": "HSE06, without phonons or spin–orbit coupling", "program": "dft", "known_error": "In our tests on 44 magnetic insulators of 3d metals, HSE06 missed the measured gap, mostly an edge of absorption, by 0.7 eV on average, and was usually too wide."}, "notes": ["Whether the gap is direct is judged in the zone of the magnetic cell, which is twice as large as the crystal's primitive cell and folds its bands.", "Excitations within a partly filled d shell can absorb light far below this gap.", "The remaining notes are on the crystal's structure and ground state.", "r²SCAN+U+rVV10 can choose the wrong magnetic order, or give one to a crystal that really has none."], "values": {"band_gap_eV": 4.23, "gap_type": "direct", "least_direct_gap_eV": 4.23, "sizes_of_the_largest_moments_within_atomic_spheres_μB": {"Cr": 3.52}}, "structure": {"cell": {"a": 7.514, "c": 4.151}, "sites": [["K", "2e", 0, 0.5, 0.5], ["Cr", "1a", 0, 0, 0], ["Br", "4j", 0.2361, 0.2361, 0]], "relaxed_in": "r²SCAN+U+rVV10 (U = 1 eV on Cr)", "starting_structure": "a calculated one, made by putting other elements into a structure from the Materials Project or the Crystallography Open Database and relaxing it with the learned potential PET-OMat"}, "ground_state": {"method": "r²SCAN+U+rVV10", "program": "dft", "energy_above_hull_meV_per_atom": 29, "band_gap_eV": 2.8, "magnetic_order": "antiferromagnetic"}, "run_times": {"this_property": ["HSE06 single point with band energies (14 atoms, 3×3×3 k-mesh, bands at 4 k-points, spin-polarised): 64 s on 16 vCPUs (Intel Xeon)."]}}